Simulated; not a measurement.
{"formula": "AgCrO4", "space_group": "Cmcm", "property": "Bader charges", "method": {"name": "r²SCAN, with Bader's analysis of the density", "program": "our DFT code", "known_error": "In our tests on over 100 crystals, our DFT code's and VASP's mean charges of an element differed by 0.01 e in the median, and by about 0.3 e at most, in perchlorates, where our DFT code's match a calculation with all the electrons."}, "notes": ["Sites are numbered by element in the order of the structure's list, and are given only where an element's atoms differ by 0.05 e or more.", "A Bader charge is not an oxidation state: in a salt it's usually smaller, and in an alloy it also counts how the atoms share the space.", "Our own script averages the atoms' charges, and gives any maximum of the density on a bond between two like atoms of a non-metal or metalloid to those atoms.", "Electrons between the atoms, as in an electride, count as an atom's unless the density has a maximum there.", "The remaining notes are on the crystal's structure and ground state.", "Without a U, r²SCAN can turn an insulating oxide or halide with moments into a metal.", "r²SCAN can give a metal moments that are too large, or that the real one lacks, and can choose the wrong order."], "structure": {"cell": {"a": 5.709, "b": 8.33, "c": 7.055}, "sites": [["Ag", "4a", 0, 0, 0], ["Cr", "4c", 0, 0.3509, 0.25], ["O", "8f", 0, 0.2419, 0.0561], ["O", "8g", 0.2381, 0.4646, 0.25]], "relaxed_in": "r²SCAN", "starting_structure": "a calculated one from the Materials Project"}, "values": {"mean_charges_e": {"Ag": 1.2, "Cr": 2.18, "O": -0.84}, "charges_of_unlike_sites_e": {"O1": -0.81, "O2": -0.88}, "mean_basin_volumes_Å3": {"Ag": 14.5, "Cr": 7.5, "O": 15.3}}, "ground_state": {"method": "r²SCAN", "program": "our DFT code", "energy_above_hull_meV_per_atom": 53, "magnetic_order": "antiferromagnetic"}, "run_times": {"this_property": ["Our DFT code, r²SCAN single point with Bader charges (24 atoms, 288 k-points, spin-polarised): 65 s on 16 vCPUs (AMD EPYC)."]}}